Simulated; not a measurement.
{"formula": "RbTlFe2Cl8", "space_group": "C2/m", "property": "electric field gradients and quadrupole couplings", "method": {"name": "r²SCAN+U+rVV10 (U = 2.5 eV on Fe)", "program": "dft", "known_error": "In our tests on 74 crystals, none a known magnet or with a U, 83 quadrupole couplings lay typically 10% from the measured ones, but small ones can be far off, and in four salts with nearly degenerate d orbitals Fe's Mössbauer splittings were mostly 1.6 to 3 times too large."}, "notes": ["The gradients are for atoms at rest. Vzz is the tensor's principal value of largest size. A coupling is the size of eQVzz/h, for the isotope's tabulated quadrupole moment Q (Stone, IAEA, INDC(NDS)-0833, 2021). A site's number counts its element's sites in the structure's order.", "Spin–orbit coupling is left out, which can move the gradients at and beside Tl. In our tests it moved some heavy elements' by next to nothing, and Bi's in Bi₂Se₃ by over half.", "We haven't compared a gradient at Tl with measurement, so the known error doesn't cover it.", "The gradients are those of the magnetic state, whose order, uneven filling of the orbitals or slight distortion can give a site a gradient or an asymmetry that the structure's symmetry forbids. Where it makes a site's atoms differ, the largest is given. An NQR line leaves out the hyperfine field of that order, which would split it.", "The remaining notes are on the crystal's structure and ground state.", "In our tests on five chlorides and bromides, the gap in r²SCAN with a U was up to 1.5 eV too narrow.", "r²SCAN+U+rVV10 can choose the wrong magnetic order, or give one to a crystal that really has none."], "caution": "The crystal's structure or ground state is in some doubt; see the notes after the results.", "values": {"sites": {"Rb": {"Vzz_1e21_V_per_m2": -4.42, "asymmetry": 0.54, "isotope": "87Rb", "quadrupole_coupling_size_MHz": 14.3, "highest_NQR_line_MHz": 7.48}, "Tl": {"Vzz_1e21_V_per_m2": -10.1, "asymmetry": 0.46}, "Fe": {"Vzz_1e21_V_per_m2": -2.0, "asymmetry": 0.38}, "Cl1": {"Vzz_1e21_V_per_m2": 10.1, "asymmetry": 0.01, "Vzz_axis": "towards a neighbouring Fe", "isotope": "35Cl", "quadrupole_coupling_size_MHz": 19.9, "highest_NQR_line_MHz": 9.96}, "Cl2": {"Vzz_1e21_V_per_m2": 10.1, "asymmetry": 0.13, "Vzz_axis": "towards a neighbouring Fe", "isotope": "35Cl", "quadrupole_coupling_size_MHz": 19.9, "highest_NQR_line_MHz": 9.97}, "Cl3": {"Vzz_1e21_V_per_m2": 9.13, "asymmetry": 0.17, "Vzz_axis": "towards a neighbouring Fe", "isotope": "35Cl", "quadrupole_coupling_size_MHz": 18.0, "highest_NQR_line_MHz": 9.06}}}, "structure": {"cell": {"a": 9.901, "b": 7.129, "c": 10.463, "beta": 91.24}, "sites": [["Rb", "2a", 0, 0, 0], ["Tl", "2c", 0, 0, 0.5], ["Fe", "4i", 0.441, 0, 0.7452], ["Cl", "4i", 0.3245, 0, 0.5631], ["Cl", "4i", 0.3304, 0, 0.9263], ["Cl", "8j", 0.0736, 0.2501, 0.7463]], "relaxed_in": "r²SCAN+U+rVV10 (U = 2.5 eV on Fe)", "starting_structure": "a calculated one from the Alexandria database"}, "ground_state": {"method": "r²SCAN+U+rVV10", "program": "dft", "energy_above_hull_meV_per_atom": 26, "magnetic_order": "antiferromagnetic"}, "notes_on_the_results": {"notes": ["By Löwdin's projections, Cl1's p orbital along the axis of Vzz holds 1.73 electrons, and the two across it 1.89 each on average; Cl2's p orbital along the axis of Vzz holds 1.76 electrons, and the two across it 1.91 each on average; Cl3's p orbital along the axis of Vzz holds 1.75 electrons, and the two across it 1.90 each on average. These counts move charge from anions to cations, so they compare only between sites with like neighbours, and to about 0.03 electron. In our tests an imbalance of under 0.2 electron followed the gradient poorly.", "The remaining notes are on the crystal's structure and ground state.", "The crystal's relaxation moved far from the starting structure."]}, "run_times": {"this_property": ["r²SCAN+U+rVV10 single point with electric field gradients (24 atoms, 64 k-points, spin-polarised): 41 s on 16 vCPUs (AMD EPYC).", "r²SCAN+U+rVV10 single point (24 atoms, 64 k-points, spin-polarised): 1.9 min on 16 vCPUs (Intel Xeon).", "Together these used 42 vCPU-minutes."]}}